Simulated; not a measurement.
{"formula": "InAs", "space_group": "F-43m", "property": "an insulator's quasiparticle gap, as photoemission measures it", "method": {"name": "G₀W₀, starting from the crystal as relaxed in r²SCAN+rVV10", "program": "dft", "settings": {"start": "r²SCAN"}, "as_run": ["G₀W₀ from r²SCAN, by the DFT code, on the structure that r²SCAN+rVV10 relaxed in the DFT code, with the screening's full dependence on frequency and without spin–orbit coupling or phonons."], "by_quantity": ["band gap, least direct gap: G₀W₀ from r²SCAN"], "in_general": "One step of many-body perturbation theory corrects a starting functional's band edges for screened exchange and correlation. Excitons, phonons and spin–orbit coupling, which usually lower absorption edges, are left out. Started from r²SCAN it averaged 0.1 eV above 24 simple solids' measured gaps, and started from HSE06 0.3, scattering by 0.2. From r²SCAN, shallow filled d levels left gaps too narrow, by 1.4 eV in CuCl and 0.5 in ZnO, probably partly because our basis is incomplete. The DFT code calculates the quasiparticle levels. Our own scripts extrapolate them in plane waves and k-points, interpolate the corrections onto the crystal's denser bands, and for heavy atoms may estimate spin–orbit coupling from its effect in r²SCAN."}, "notes": ["G₀W₀ from r²SCAN, by the DFT code, on the structure that r²SCAN+rVV10 relaxed in the DFT code, with the screening's full dependence on frequency and without spin–orbit coupling or phonons."], "caution": "Some of these results are doubtful; see the notes after them.", "structure": {"cell": {"a": 6.083}, "sites": [["In", "4a", 0, 0, 0], ["As", "4c", 0.25, 0.25, 0.25]], "relaxed_in": "r²SCAN+rVV10", "starting_structure": "a measured one from the Crystallography Open Database"}, "values": {"band_gap_by_G₀W₀_from_r²SCAN_in_eV": 0.34, "least_direct_gap_by_G₀W₀_from_r²SCAN_in_eV": 0.34, "excess_of_the_least_direct_gap_over_the_band_gap_by_G₀W₀_from_r²SCAN_in_eV": 0}, "notes_on_the_results": {"notes": ["Band gap by G₀W₀: 0.34 eV, direct, at Γ.", "In r²SCAN without rVV10, G₀W₀'s two edge states lie 0.15 eV apart. With bare exact exchange in place of r²SCAN's exchange and correlation they would lie 4.6 eV apart, so screening takes back 4.2 eV. The quasiparticles' weights Z are 0.74 at the top and 0.76 at the bottom.", "Convergence: 343 k-points, with the screening and the empty bands cut off at 100 eV, give an unconverged 0.39 eV. Extrapolating the mesh, from 125 and 343 points, changes that by 0.00 eV. Extrapolating the basis, by runs with harder PAW files and cutoffs of up to 600 eV on a coarser mesh, changes it by −0.05 eV. The numerical error is about ±0.05 eV, mostly from the basis.", "So narrow a gap in r²SCAN screens too strongly, and one step of GW from it is unreliable. Spin–orbit coupling on In can narrow the gap by tenths of an eV or more where its p or d states form a band edge, above all a degenerate one. It leaves r²SCAN with little or no gap, so its effect isn't estimated."], "on_the_method": {"caveats": ["So narrow a gap in r²SCAN screens too strongly, and one step of GW from it is unreliable.", "The numerical error is about ±0.05 eV, mostly from the basis."], "uncertainty_of_the_calculation": {"band gap": "0.05 eV"}}}, "run_times": {"this_calculation": ["G₀W₀@r²SCAN quasiparticle energies with their ground state, 5 runs (2 atoms): from 5 s (2×2×2 k-mesh, 142 bands, 100 eV screening cutoff) to 4.6 min (4×4×4 k-mesh, 554 bands, 260 eV screening cutoff) on 4 vCPUs (Intel Xeon), summing to 8.6 min.", "G₀W₀@r²SCAN quasiparticle energies with their ground state (2 atoms, 4×4×4 k-mesh, 1,040 bands, 400 eV screening cutoff): 17 min on 16 vCPUs (Intel Xeon).", "G₀W₀@r²SCAN quasiparticle energies with their ground state (2 atoms, 4×4×4 k-mesh, 1,896 bands, 600 eV screening cutoff): 31 min on 60 vCPUs (Intel Xeon).", "r²SCAN+rVV10 single point with band energies (2 atoms, 7×7×7 k-mesh, bands at 22 k-points): 3 s on 4 vCPUs (AMD EPYC).", "r²SCAN single point, 2 runs (2 atoms): 3 s (6×6×6 k-mesh) and 4 s (9×9×9 k-mesh) on 4 vCPUs (Intel Xeon).", "r²SCAN single point with band energies, 4 runs (2 atoms, 7×7×7 k-mesh): from 2 s (bands at 1 k-point) to 7 s (bands at 83 k-points) on 4 vCPUs (Intel Xeon), summing to 16 s.", "r²SCAN+SOC single point with band energies (2 atoms, 7×7×7 k-mesh, with a search for the band edges over many further k-points): 33 s on 4 vCPUs (Intel Xeon).", "Together these used 36 vCPU-hours."]}}